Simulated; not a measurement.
{"material": "rutile TiO₂ with 1 Sn for Ti in 8 formula units, as a (110) film at 0% biaxial strain", "wanted": "its permittivity, soft modes and gap, as a capacitor's dielectric", "series": ["rutile TiO₂ with 1 M for Ti in 8 formula units, as a (110) film at 0% biaxial strain: M changes", "rutile TiO₂ with 1 Sn for Ti in 8 formula units, as a (110) film under biaxial strain: the strain changes", "rutile TiO₂ with 1 Sn for Ti in 8 formula units, as a (hkl) film at 0% biaxial strain: the film's plane changes"], "method": "Plane-wave PAW DFT in VASP 6.6.1 (a patched build, r10), at 0 K and without spin, in a neutral periodic cell, Ti₇SnO₁₆. It has a cutoff of 600 eV, mostly the GW potentials, a correction for Pulay stress, and 16 k-points, moved a quarter of a step off Γ. The learned potential PET-MAD searched for distortions from 33 shaken starts, and PBEsol relaxed its lowest minimum. Each functional relaxed the atoms and the lattice itself, and went on downhill wherever a vibration at Γ was unstable, alone or with a strain, whose stiffness was taken from the learned potential. So only distortions with this cell's period were tried. The film is a bulk cell with no surfaces, which can stretch and shear out of its plane. Its strain is counted from the stress-free cell's lattice in the same functional, with the shear that its dopants' order gives it, and is positive in tension. Force constants are by central differences: along all 69 directions in PBEsol, and along the soft and polar ones (13 in r²SCAN+rVV10 and 16 in the LDA) in the others, with PBEsol's between the rest. Optical permittivities and Born charges are by perturbation theory, which VASP doesn't have for meta-GGAs. So each permittivity that is labelled r²SCAN+rVV10 has that functional's structure and forces, but PBEsol's optical part and Born charges on that structure. For fields of 1 MV/cm, the atoms are relaxed at fixed strain under the field's forces on their zero-field Born charges, with the symmetry that the field leaves. Gaps are on a finer mesh through Γ. A hybrid's is for the r²SCAN+rVV10 structure, as PBEsol's gap there plus the hybrid's change from it on a coarse mesh. The dielectric-dependent hybrid is PBE0 with its share of exact exchange set to 1 over PBEsol's mean optical permittivity there.", "definitions": "Permittivities are relative and at fixed strain, for one domain with classical ions at 0 K, and have no part from moving walls, hopping defects or carriers. a, b and c are the conventional axes of the ideal rutile structure, as this cell deforms them. Where it shears them, values along a, b and c are along the three perpendicular directions that lie nearest to them. A mean is a third of the trace. A numerical range is for every force constant being 0.1 eV/Å² stiffer or softer, and a permittivity is given as over a value where a direction that carries a dipole is too flat to resolve. The permittivity between two fields is the change in electric displacement over the change in field, each applied to the relaxed cell. An axis's soft mode is the lowest transverse vibration that gives at least a tenth of the ions' permittivity along it, or else the one that gives most. Where several give about a tenth, a slight change in the forces can change which that is. Even with no strain, a film's plane can split equal vibrations, and so their share. A negative frequency is an imaginary one. A polar distortion is one that allows a polarisation which the ions on their ideal sites wouldn't, and may be only a dopant's off-centring. Shifts are from the nearest ideal sites, less the anions' mean shift. Their polarisation has no part from the electrons, and includes that of the atoms that move around a dopant or vacancy, which isn't ferroelectricity. Space groups hold within 0.012 Å, and coordinations are Hoppe's effective ones. A cell's framework is the bonds of the cations on Ti's sites, up to 1.3 times each one's mean length. The cell counts as its phase while it keeps most of the ideal framework's bonds, gains few others, and keeps roughly its shape, so it may be tilted, distorted, or rebuilt around a dopant.", "known_errors": ["Against measurements, where the first method is judged by marks that were set beforehand. In these checks alone, a cell with any polar distortion counts as having a 1/ε of 0, since none of the measured crystals is ferroelectric.", "1/ε of rutile, anatase, SnO₂ and GeO₂ at room temperature, in r²SCAN+rVV10, PBEsol and the LDA: 7 values are off by a mean 27%, 31% and 21%, or with signs −23%, −31% and −19% (mark 20%). That misses.", "1/ε of rutile, titanates and BaZrO₃ under 50 K, in r²SCAN+rVV10, PBEsol and the LDA: 6 values are off by a mean 32%, 49% and 31%, or with signs −27%, −49% and −2.7% (mark 20%). That misses.", "1/ε between undoped oxides or their axes, in r²SCAN+rVV10, PBEsol and the LDA: 20 changes are off by 23%, 24% and 26% of their mean size (mark 50%); the sign is right in 20, 20 and 20 of 20 (mark 80%). That passes. Scored again afterwards, with each polar cell's own permittivity: 20 changes are off by 24%, 26% and 26% of their mean size; the sign is right in 20, 19 and 20 of 20.", "1/ε with doping or alloying, in rutile, perovskites and MgO, where Al in rutile has only a sign, in r²SCAN+rVV10, PBEsol and the LDA: 7 changes are off by 132%, 122% and 136% of their mean size (mark 50%); the sign is right in 8, 5 and 7 of 10 (mark 80%). That misses. Scored again afterwards, with each polar cell's own permittivity: 7 changes are off by 62%, 72% and 63% of their mean size; the sign is right in 8, 6 and 7 of 10.", "Anatase's soft mode under strain, with no measurement on strained rutile, in r²SCAN+rVV10, PBEsol and the LDA: 3 changes are off by 113%, 121% and 62% of their mean size (mark 50%); the sign is right in 3, 3 and 3 of 3 (mark 100%). That misses.", "SrTiO₃'s permittivity between ±1 MV/cm at room temperature, from a fit that is probably extrapolated, and which of two directions in rutile a field lowers more, in r²SCAN+rVV10, PBEsol and the LDA: 1 value is off by 39%, 54% and 17%, or with signs 39%, 54% and 17% (mark 30%); the sign is right in 1, 1 and 1 of 1 (mark 100%). That misses.", "Undoped oxides' soft modes at room temperature, in r²SCAN+rVV10, PBEsol and the LDA: 11 values are off by a mean 17%, 27% and 15%, or with signs −14%, −27% and −9% (mark 15%). That misses.", "Lattice constants from rutile to RuO₂, IrO₂ and SnO₂, in r²SCAN+rVV10, PBEsol and the LDA: 6 changes are off by 10%, 17% and 16% of their mean size (mark 20%); the sign is right in 6, 6 and 6 of 6 (mark 100%). That passes.", "Undoped oxides' lattice constants at room temperature, in r²SCAN+rVV10, PBEsol and the LDA: 12 values are off by a mean 0.2%, 0.3% and 1.2%, or with signs −0.2%, −0.3% and −1.2% (mark 0.5%). That passes.", "Undoped oxides' optical permittivity, which for the first method is PBEsol's on its structure, in r²SCAN+rVV10, PBEsol and the LDA: 7 values are off by a mean 15%, 16% and 15%, or with signs 15%, 16% and 15% (mark 10%). That misses.", "Undoped oxides' gaps, mostly optical ones, in HSE06, the dielectric-dependent hybrid, r²SCAN+rVV10, PBEsol and the LDA: 18 values are off by a mean 8%, 6%, 29%, 42% and 40%, or with signs −2.6%, 3.0%, −29%, −42% and −40% (mark 10%); 11 changes are off by 38%, 20%, 38%, 48% and 43% of their mean size (mark 50%); the sign is right in 10, 11, 10, 9 and 10 of 11 (mark 80%). That passes.", "Undoped rutile TiO₂ is much too soft here. Its permittivity in r²SCAN+rVV10 is about 270 along a and 440 along c, against a measured 90 and 167 at room temperature, and 115 and 251 at 4 K (Samara and Peercy). So it probably turns polar too readily with strain or dopants. In PBEsol even the stress-free crystal distorts, by its vibration at (½, ½, ¼), which the real one doesn't.", "A ferroelectric cell's permittivity is that of one frozen domain. So a dopant or strain that makes it more polar can lower it here, and yet raise it at room temperature, by bringing the Curie point nearer. No such permittivity has a check against measurements.", "A finer k-mesh moved a soft mode's force constant by up to 0.1 eV/Å² in rutile, anatase and SrTiO₃, which is about 3% of a permittivity of 100, and 30% of one of 1,000. Equivalent axes can differ by as much. Four cases were repeated whole on finer meshes, which moved their gaps by under 1%.", "In the first 63 repeats in Quantum ESPRESSO, with other potentials, PBEsol's 1/ε differed by a median 3%. Soft crystals differed more: KTaO₃'s permittivity was about 330 here and 2,500 there, and BaO's 109 and 75.", "A doped cell is one arrangement, and not an average over them. So the arrangement, and the cell's shape, can decide the sign of a change, and of a trend with the share.", "The learned potential slightly favours polar forms. Of the first 135 cells that were searched again from another seed, two ended lower, by 1 and 4 meV per formula unit. "], "static_permittivity_normal_to_the_film": {"r²SCAN+rVV10": 224}, "principal_static_permittivities": {"r²SCAN+rVV10": [178, 224, 378]}, "normal to the film": {"static_permittivity's_numerical_range": {"r²SCAN+rVV10": [208, 243]}, "permittivity_between_fields_of_±1_MV_per_cm": {"r²SCAN+rVV10": 168}, "polarisation_gained_in_each_field_uC_per_cm2": {"r²SCAN+rVV10": [14.75, 14.75]}, "energy_stored_in_each_field_J_per_cm3": {"r²SCAN+rVV10": [6.5, 6.5]}}, "its_share_of_the_ions'_permittivity": {"r²SCAN+rVV10": [0.5, 0.5, 0.57]}, "gap_eV": {"r²SCAN+rVV10": 2.29, "HSE06": 3.53, "dielectric-dependent hybrid": 3.21}, "dielectric-dependent_hybrid's_share_of_exact_exchange": 0.138, "space_group": {"r²SCAN+rVV10": "C2/m", "PBEsol": "C2/m", "LDA": "C2/m"}, "a_b_c_A": {"r²SCAN+rVV10": [4.61, 4.61, 2.983]}, "angles_deg": {"r²SCAN+rVV10": [90.0, 90.0, 90.1]}, "volume_per_formula_unit_A3": {"r²SCAN+rVV10": 31.69}, "as_a_film": {"energy_over_the_stress-free_cell_meV_per_formula_unit": {"r²SCAN+rVV10": 0.0}}, "what_explains_them_in_r²SCAN+rVV10": {"by_element": {"Ti": {"shortest_bond_A": 1.901, "coordination": 5.9, "largest_shift_A": 0.1}, "Sn": {"shortest_bond_A": 2.031, "coordination": 6.0, "largest_shift_A": 0.0}, "O": {"largest_shift_A": 0.09}}, "framework's_bonds": {"ideal": 48, "lost": 0, "new": 0}, "valence_edge": {"elements'_shares": {"O": 0.98}}, "conduction_edge": {"elements'_shares": {"Ti": 0.93, "O": 0.06}}}, "changes": {"from": "rutile TiO₂ with 1 Sn for Ti in 8 formula units, stress-free", "the gap, in eV": {"r²SCAN+rVV10": 0.0, "HSE06": 0.0, "dielectric-dependent hybrid": 0.0, "methods_agree_on_the_sign": "too close to tell"}}, "r²SCAN+rVV10_structure": {"cell_A": [[4.604, 4.604, 0.0], [4.615, -4.615, 0.0], [-4.609, 0.005, -5.965]], "fractional_positions": {"Ti": "0.3794 0.8932 0.7587; 0.8706 0.3568 0.7413; 0.2519 0.2594 0.5039; 0.6250 0.1250 0.2500; 0.9981 0.9906 0.9961; 0.7501 0.7392 0.5002; 0.4999 0.5108 0.9998", "Sn": "0.1250 0.6250 0.2500", "O": "0.3737 0.1791 0.7475; 0.3735 0.5692 0.7471; 0.0556 0.7566 0.5138; 0.4582 0.7566 0.5138; 0.1250 0.3138 0.2501; 0.1250 0.9362 0.2499; 0.1944 0.4934 0.9862; 0.8763 0.0709 0.7525; 0.8765 0.6808 0.7529; 0.5545 0.2486 0.4977; 0.9433 0.2486 0.4977; 0.6248 0.4303 0.2497; 0.3067 0.0014 0.0023; 0.6955 0.0014 0.0023; 0.6252 0.8197 0.2503; 0.7918 0.4934 0.9862"}}, "run_times": ["a search with the learned potential PET-MAD, 2 runs (24 atoms): 127 to 132 s each on 16 vCPUs (AMD EPYC).", "PBEsol relaxation in VASP, 4 runs (24 atoms): 188 to 350 s each on 16 vCPUs (AMD EPYC).", "PBEsol forces on displaced atoms in VASP, 8 runs (24 atoms): 690 to 1,558 s each on 16 vCPUs (AMD EPYC, Intel Xeon).", "r²SCAN+rVV10 relaxation in VASP, 3 runs (24 atoms): 588 to 1,216 s each on 16 vCPUs (AMD EPYC, Intel Xeon).", "PBEsol permittivity and Born charges by perturbation theory in VASP, 3 runs (24 atoms): 1,274 to 1,687 s each on 16 vCPUs (AMD EPYC, Intel Xeon).", "r²SCAN+rVV10 forces on displaced atoms in VASP, 11 runs (24 atoms): 447 to 1,402 s each on 16 vCPUs (AMD EPYC, Intel Xeon).", "r²SCAN+rVV10 relaxation under constant forces in VASP, 2 runs (24 atoms): 1,057 to 1,376 s each on 16 vCPUs (AMD EPYC).", "r²SCAN+rVV10 levels on a fine mesh in VASP (24 atoms): 577 s on 16 vCPUs (Intel Xeon).", "PBEsol relaxation under constant forces in VASP (24 atoms): 619 s on 16 vCPUs (AMD EPYC).", "PBEsol levels on a fine mesh in VASP, 3 runs (24 atoms): 222 to 318 s each on 16 vCPUs (AMD EPYC).", "LDA relaxation in VASP, 2 runs (24 atoms): 350 to 422 s each on 16 vCPUs (AMD EPYC, Intel Xeon).", "LDA forces on displaced atoms in VASP, 4 runs (24 atoms): 505 to 1,683 s each on 16 vCPUs (AMD EPYC, Intel Xeon).", "LDA permittivity and Born charges by perturbation theory in VASP (24 atoms): 1,390 s on 16 vCPUs (AMD EPYC).", "LDA relaxation under constant forces in VASP (24 atoms): 250 s on 16 vCPUs (Intel Xeon).", "LDA levels on a fine mesh in VASP (24 atoms): 250 s on 16 vCPUs (AMD EPYC).", "HSE06 single point in VASP, 2 runs (24 atoms): 558 to 847 s each on 32 vCPUs (Intel Xeon).", "dielectric-dependent hybrid single point in VASP (24 atoms): 801 s on 32 vCPUs (AMD EPYC)."]}